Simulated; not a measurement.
{"formula": "YbZnIn", "space_group": "P6_3/mmc", "property": "phonon-limited electrical resistivity", "method": {"name": "An attempt at harmonic phonons and their coupling to the electrons by linear response in r²SCAN, without spin–orbit coupling", "program": "dft", "known_error": "In our tests, several metals that have been made had an imaginary phonon in PBEsol, and of the 48 that didn't, three had one in r²SCAN."}, "notes": ["The remaining notes are on the crystal's structure and ground state.", "A real form can lie above another if it is made at high pressure or temperature. DFT can also misrank two forms, as r²SCAN puts rutile above anatase, and hcp Co above bcc.", "r²SCAN binds trivalent Yb too weakly, by about 0.6 eV for each Yb atom beyond its usual error, and divalent YbCl₂ by 0.4, in our tests against measurement. It also puts Yb's filled 4f levels too high, which narrows the gap of a compound of divalent Yb or closes it."], "caution": "The crystal's structure or ground state is in some doubt; see the notes after the results.", "structure": {"cell": {"a": 4.691, "c": 7.139}, "sites": [["Yb", "2a", 0, 0, 0], ["Zn", "2c", "1/3", "2/3", 0.25], ["In", "2d", "1/3", "2/3", 0.75]], "relaxed_in": "r²SCAN", "starting_structure": "a calculated one from the Materials Project"}, "values": {"resistivity_300K_microohm_cm": null}, "ground_state": {"method": "r²SCAN", "program": "dft", "energy_above_hull_meV_per_atom": 13, "magnetic_order": "none"}, "notes_on_the_results": {"notes": ["No value is given. In r²SCAN it has an imaginary harmonic phonon, of 5.2i meV at q = (0.33, 0.33, 0) in the reciprocal axes of the cell that is given. The crystal may distort, or be held by its atoms' own motion, or the functional may be wrong. Over the two modes of that frequency, Zn has 64% of the atoms' mean square displacement and In 33%. That displacement is 97% along c. Of the mean square motion between Zn and its nearest neighbours (In), nearly all is across the bonds. For the linear response, the crystal was first relaxed again in r²SCAN, where its volume is 0.1% smaller. r²SCAN treats the f electrons of Yb as ordinary band electrons, which is wrong where they are nearly localised. Spin–orbit coupling is left out, which may matter with Yb.", "The remaining notes are on the crystal's structure and ground state.", "The crystal lies 13 meV per atom above another structure of this formula, one from OQMD in space group Pnma.", "Spin–orbit coupling takes the ground state's density of states at the Fermi level from 0.68 to 1.12 per eV per atom. So large a change may come from a sharp peak, and is then unreliable."]}, "run_times": {"this_property": ["r²SCAN single point, 2 runs (6 atoms): 6 s (100 k-points) and 11 s (847 k-points) on 4 vCPUs.", "r²SCAN relaxation (6 atoms, 384 k-points, 4 steps): 12 s on 4 vCPUs (AMD EPYC).", "r²SCAN DFPT electron–phonon coupling with its ground state, Boltzmann resistivity and Eliashberg equations, stopped early after an imaginary phonon (6 atoms, 144 k-points, 18-point q-mesh): 4.7 min on 16 vCPUs (AMD EPYC).", "Together these used 77 vCPU-minutes."]}}